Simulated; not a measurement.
{"formula": "RaCl2·H2O", "space_group": "Pnma", "property": "electric field gradients and quadrupole couplings", "method": {"name": "r²SCAN", "program": "dft", "known_error": "In our tests on 74 crystals, 83 quadrupole couplings of various elements lay typically 10% from the measured ones, and within 25% four times in five, though small ones can be far off."}, "notes": ["The gradients are for atoms at rest. Vzz is the tensor's principal value of largest size. A coupling is the size of eQVzz/h, for the isotope's tabulated quadrupole moment Q (Stone, IAEA, INDC(NDS)-0833, 2021). A site's number counts its element's sites in the structure's order.", "We haven't compared a gradient at Ra with measurement, so the known error doesn't cover it.", "Our tests had no ²H. Where water or a CH₃, NH₃ or NH₄ group turns, a measured coupling is an average, and can be far smaller.", "The values leave out spin–orbit coupling.", "The remaining notes are on the crystal's structure and ground state.", "Nearly all the compounds of Ra from which the hull is built are copies of like elements' compounds, so a missing competing phase is likelier than usual.", "The gap in r²SCAN is typically 20 to 30% too narrow, by our tests."], "caution": "Some of these results are doubtful; see the notes after them.", "structure": {"cell": {"a": 11.114, "b": 4.681, "c": 9.32}, "sites": [["Ra", "4c", 0.1926, 0.25, 0.1011], ["O", "4c", 0.1497, 0.25, 0.587], ["H", "4c", 0.0761, 0.25, 0.6445], ["H", "4c", 0.1196, 0.25, 0.4896], ["Cl", "4c", 0.3797, 0.25, 0.8282], ["Cl", "4c", 0.3946, 0.25, 0.3762]], "relaxed_in": "r²SCAN", "starting_structure": "a guess, made by putting other elements into another crystal's structure, with its cell estimated from like compounds, by learned potentials and a fit to DFT's volumes"}, "values": {"sites": {"Ra": {"Vzz_1e21_V_per_m2": -11.1, "asymmetry": 0.68}, "O": {"Vzz_1e21_V_per_m2": -14.4, "asymmetry": 0.81, "isotope": "17O", "quadrupole_coupling_size_MHz": 8.89, "highest_NQR_line_MHz": 2.43}, "H1": {"Vzz_1e21_V_per_m2": 3.67, "asymmetry": 0.12, "isotope": "2H", "quadrupole_coupling_size_MHz": 0.253, "highest_NQR_line_MHz": 0.197}, "H2": {"Vzz_1e21_V_per_m2": 4.21, "asymmetry": 0.12, "isotope": "2H", "quadrupole_coupling_size_MHz": 0.291, "highest_NQR_line_MHz": 0.227}, "Cl1": {"Vzz_1e21_V_per_m2": 0.61, "asymmetry": 0.79, "Vzz_axis": "along b", "isotope": "35Cl", "quadrupole_coupling_size_MHz": 1.2, "highest_NQR_line_MHz": 0.661}, "Cl2": {"Vzz_1e21_V_per_m2": 0.97, "asymmetry": 0.42, "Vzz_axis": "towards a neighbouring Ra", "isotope": "35Cl", "quadrupole_coupling_size_MHz": 1.91, "highest_NQR_line_MHz": 0.983}}}, "ground_state": {"method": "r²SCAN", "program": "dft", "energy_above_hull_meV_per_atom": 4, "magnetic_order": "none"}, "notes_on_the_results": {"notes": ["By Löwdin's projections, Cl1's p orbital along the axis of Vzz holds 1.85 electrons, and the two across it 1.85 each on average; Cl2's p orbital along the axis of Vzz holds 1.83 electrons, and the two across it 1.85 each on average. These counts move charge from anions to cations, so they compare only between sites with like neighbours, and to about 0.03 electron. In our tests an imbalance of under 0.2 electron followed the gradient poorly.", "Where the asymmetry is near 1, Vzz's sign and axis say little."]}, "run_times": {"this_property": ["r²SCAN single point with electric field gradients (24 atoms, 84 k-points): 16 s on 16 vCPUs (Intel Xeon).", "r²SCAN single point (24 atoms, 84 k-points): 17 s on 16 vCPUs (Intel Xeon).", "Together these used 8.8 vCPU-minutes."]}}